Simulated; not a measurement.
{"formula": "Cs2P3Se6", "space_group": "P2_1/c", "property": "effective masses", "method": {"name": "r²SCAN+rVV10 without spin–orbit coupling or phonons, as the bare bands' conductivity masses, averaged over each edge's carriers at 300 K", "program": "The DFT code and BoltzTraP2 26.3.1", "known_error": "In our tests against HSE06 with spin–orbit coupling, r²SCAN's mean masses were 8% off for the electrons of 12 semiconductors and 13% off for the holes of nine, which were mostly too light."}, "notes": ["A carrier's mass is the harmonic mean over directions.", "The distance to the next band is the least at one k-point, among the states within 0.1 eV of the edge.", "Coordinates of k are in the reciprocal axes of the conventional cell.", "The remaining notes are on the crystal's structure and ground state.", "The gap in r²SCAN+rVV10 is typically 20 to 30% too narrow, by our tests."], "caution": "Some of these results are doubtful; see the notes after them.", "structure": {"cell": {"a": 10.903, "b": 10.611, "c": 15.117, "beta": 126.82}, "sites": [["Cs", "4e", 0.1538, 0.5016, 0.1781], ["Cs", "4e", 0.2567, 0.5005, 0.7461], ["P", "4e", 0.1355, 0.701, 0.4419], ["P", "4e", 0.3527, 0.6815, 0.0572], ["P", "4e", 0.4953, 0.5492, 0.5631], ["Se", "4e", 0.0022, 0.2126, 1.0006], ["Se", "4e", 0.0257, 0.7482, 0.2724], ["Se", "4e", 0.2419, 0.5003, 0.4821], ["Se", "4e", 0.2973, 0.0114, 0.5097], ["Se", "4e", 0.4621, 0.7354, 0.2249], ["Se", "4e", 0.4863, 0.7444, 0.4948]], "relaxed_in": "r²SCAN+rVV10", "starting_structure": "a measured one from the Crystallography Open Database"}, "values": {"electron_mass_mₑ": 0.55, "electron_masses_by_direction_mₑ": {"at 13° from the normal to the ab plane": 1.2, "across that direction": 0.43}, "electron_density_of_states_mass_mₑ": 0.93, "effective_density_of_conduction_states_at_300_K_per_cm3": 2.2e+19, "conduction_bottom_at": "zone-boundary point k = (0.5, 0.5, 0)", "distance_to_the_next_conduction_band_eV": 0.0, "hole_mass_mₑ": 2.1, "hole_masses_by_direction_mₑ": {"along c": 0.95, "along b": 3.3, "normal to the bc plane": 19}, "hole_density_of_states_mass_mₑ": 3.1, "effective_density_of_valence_states_at_300_K_per_cm3": 1.4e+20, "valence_top_at": "Γ", "distance_to_the_next_valence_band_eV": 0.0}, "ground_state": {"method": "r²SCAN+rVV10", "program": "dft", "energy_above_hull_meV_per_atom": 0, "magnetic_order": "none"}, "notes_on_the_results": {"notes": ["With spin–orbit coupling the valence top is at a point near k = (0.17, 0, 0), so the holes' masses may differ from these."]}, "run_times": {"this_property": ["r²SCAN+rVV10 single point with band energies, 7 runs (44 atoms, 8 k-points): from 34 s (bands at 2 k-points) to 8.9 min (bands at 320 k-points) on 16 vCPUs (Intel Xeon), summing to 31 min.", "BoltzTraP2, band interpolation and Boltzmann transport (44 atoms, 14 bands, 566 irreducible k-points): 8 s on 4 vCPUs (AMD EPYC).", "Together these used 8.3 vCPU-hours."]}}